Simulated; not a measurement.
{"series": "surface segregation, as the crystal changes (dopant: Bi; face: (111)-2×2 with adatoms; cover: none)", "what_changes": "the crystal", "about": "These values are gathered from the members' own records, and the series may have further members that aren't given here. A pair of members is compared in the methods that have both. The methods disagree on it if two put it in opposite orders, each by more than any stated margin, and it's otherwise too close to tell if one is within that margin. Signs are counted likewise. A percentage is null where the mean size is within the margin. Agreement between methods doesn't show that they're right.", "quantities": [{"quantity": "the segregation energy from a deep layer to the lowest site in the outermost layer of the atoms that it replaces, with any cover left in place, in eV", "methods_and_checks": ["Plane-wave PAW DFT on slabs in the DFT code, with no zero-point terms. The structures were relaxed with r²SCAN+rVV10, and any other method is a single point on those. This sort of step missed our check against measurements. Against 6 measured segregation enthalpies on Si(001) and Ge(001), r²SCAN+rVV10 was off by 0.29 eV on average (53% of their mean size), and too low in 4. On the same structures the error was 0.30 eV (53%) in HSE06-D3(BJ), 0.26 eV (47%) in rev-vdW-DF2, 0.28 eV (51%) in RPBE. Of 9 differences over 0.3 eV between those cases, r²SCAN+rVV10 had the right sign in 8, and was off by 0.39 eV (72%) on average. The references are all one laboratory's, from growth that may not have reached equilibrium, and no compound was checked. RPBE has no dispersion term, so can put a state that dispersion binds, as it does a large adsorbed molecule, far too high. The methods' agreement is therefore also counted without it. "], "members": [{"member": "Ge", "r²SCAN+rVV10": -1.64, "HSE06-D3(BJ)": -1.48, "rev-vdW-DF2": -1.48, "RPBE": -1.53}, {"member": "Si", "note": "Its own record lists a doubt. Its deep reference's carrier lies at the surface, so the value depends on that depth.", "r²SCAN+rVV10": -2.24, "HSE06-D3(BJ)": -2.04, "rev-vdW-DF2": -2.27, "RPBE": -2.32}], "agreement": {"margin": 0.03, "all methods but RPBE": {"on_each_member's_sign": {"agree": 2, "disagree": 0}, "on_each_pair's_order": {"agree": 1, "disagree": 0}}, "all methods": {"on_each_member's_sign": {"agree": 2, "disagree": 0}, "on_each_pair's_order": {"agree": 1, "disagree": 0}}, "HSE06-D3(BJ) against r²SCAN+rVV10": {"on_each_member's_sign": {"agree": 2, "disagree": 0}, "on_each_pair's_order": {"agree": 1, "disagree": 0}, "mean_difference": 0.18, "mean_absolute_difference_as_percent_of_the_mean_size": 9.3, "mean_absolute_difference_in_changes_between_members_as_percent_of_their_mean_size": 6.7}, "rev-vdW-DF2 against r²SCAN+rVV10": {"on_each_member's_sign": {"agree": 2, "disagree": 0}, "on_each_pair's_order": {"agree": 1, "disagree": 0}, "mean_difference": 0.065, "mean_absolute_difference_as_percent_of_the_mean_size": 4.9, "mean_absolute_difference_in_changes_between_members_as_percent_of_their_mean_size": 31.7}, "RPBE against r²SCAN+rVV10": {"on_each_member's_sign": {"agree": 2, "disagree": 0}, "on_each_pair's_order": {"agree": 1, "disagree": 0}, "mean_difference": 0.015, "mean_absolute_difference_as_percent_of_the_mean_size": 4.9, "mean_absolute_difference_in_changes_between_members_as_percent_of_their_mean_size": 31.7}}}, {"quantity": "the segregation energy from a deep layer to the lowest site in the second outermost layer of the atoms that it replaces, with any cover left in place, in eV", "methods_and_checks": ["Plane-wave PAW DFT on slabs in the DFT code, with no zero-point terms. The structures were relaxed with r²SCAN+rVV10, and any other method is a single point on those. This sort of step missed our check against measurements. Against 6 measured segregation enthalpies on Si(001) and Ge(001), r²SCAN+rVV10 was off by 0.29 eV on average (53% of their mean size), and too low in 4. On the same structures the error was 0.30 eV (53%) in HSE06-D3(BJ), 0.26 eV (47%) in rev-vdW-DF2, 0.28 eV (51%) in RPBE. Of 9 differences over 0.3 eV between those cases, r²SCAN+rVV10 had the right sign in 8, and was off by 0.39 eV (72%) on average. The references are all one laboratory's, from growth that may not have reached equilibrium, and no compound was checked. RPBE has no dispersion term, so can put a state that dispersion binds, as it does a large adsorbed molecule, far too high. The methods' agreement is therefore also counted without it. "], "members": [{"member": "Ge", "r²SCAN+rVV10": -1.49, "HSE06-D3(BJ)": -1.38, "rev-vdW-DF2": -1.27, "RPBE": -1.3}, {"member": "Si", "note": "Its own record lists a doubt. Its deep reference's carrier lies at the surface, so the value depends on that depth.", "r²SCAN+rVV10": -2.0, "HSE06-D3(BJ)": -1.76, "rev-vdW-DF2": -1.94, "RPBE": -1.98}], "agreement": {"margin": 0.03, "all methods but RPBE": {"on_each_member's_sign": {"agree": 2, "disagree": 0}, "on_each_pair's_order": {"agree": 1, "disagree": 0}}, "all methods": {"on_each_member's_sign": {"agree": 2, "disagree": 0}, "on_each_pair's_order": {"agree": 1, "disagree": 0}}, "HSE06-D3(BJ) against r²SCAN+rVV10": {"on_each_member's_sign": {"agree": 2, "disagree": 0}, "on_each_pair's_order": {"agree": 1, "disagree": 0}, "mean_difference": 0.175, "mean_absolute_difference_as_percent_of_the_mean_size": 10.0, "mean_absolute_difference_in_changes_between_members_as_percent_of_their_mean_size": 25.5}, "rev-vdW-DF2 against r²SCAN+rVV10": {"on_each_member's_sign": {"agree": 2, "disagree": 0}, "on_each_pair's_order": {"agree": 1, "disagree": 0}, "mean_difference": 0.14, "mean_absolute_difference_as_percent_of_the_mean_size": 8.0, "mean_absolute_difference_in_changes_between_members_as_percent_of_their_mean_size": 31.4}, "RPBE against r²SCAN+rVV10": {"on_each_member's_sign": {"agree": 2, "disagree": 0}, "on_each_pair's_order": {"agree": 1, "disagree": 0}, "mean_difference": 0.105, "mean_absolute_difference_as_percent_of_the_mean_size": 6.0, "mean_absolute_difference_in_changes_between_members_as_percent_of_their_mean_size": 33.3}}}]}